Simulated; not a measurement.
{"formula": "Zr2TiPd3", "space_group": "Imma", "property": "Bader charges", "method": {"name": "r²SCAN, with Bader's analysis of the density", "program": "our DFT code", "known_error": "In our tests on over 100 crystals, our DFT code's and VASP's mean charges of an element differed by 0.01 e in the median, and by about 0.3 e at most, in perchlorates, where our DFT code's match a calculation with all the electrons."}, "notes": ["Sites are numbered by element in the order of the structure's list, and are given only where an element's atoms differ by 0.05 e or more.", "A Bader charge is not an oxidation state: in a salt it's usually smaller, and in an alloy it also counts how the atoms share the space.", "Our own script averages the atoms' charges, and gives any maximum of the density on a bond between two like atoms of a non-metal or metalloid to those atoms.", "Electrons between the atoms, as in an electride, count as an atom's unless the density has a maximum there."], "caution": "The crystal's structure or ground state is in some doubt; see the notes after the results.", "values": {"mean_charges_e": {"Zr": 1.33, "Ti": 1.49, "Pd": -1.38}, "charges_of_unlike_sites_e": {"Zr1": 1.16, "Zr2": 1.5, "Pd1": -1.43, "Pd2": -1.36}, "mean_basin_volumes_Å3": {"Zr": 15.0, "Ti": 10.1, "Pd": 21.5}}, "structure": {"cell": {"a": 4.49, "b": 7.09, "c": 13.156}, "sites": [["Zr", "4e", 0, 0.25, 0.1786], ["Zr", "4e", 0, 0.25, 0.4801], ["Ti", "4e", 0, 0.25, 0.8408], ["Pd", "4a", 0, 0, 0], ["Pd", "8h", 0, 0.0473, 0.6698]], "relaxed_in": "r²SCAN", "starting_structure": "a calculated one from the Alexandria database"}, "ground_state": {"method": "r²SCAN", "program": "our DFT code", "energy_above_hull_meV_per_atom": 81, "magnetic_order": "antiferromagnetic", "kind_of_order_is_decided_in_this_method": false}, "notes_on_the_results": {"notes": ["The remaining notes are on the crystal's structure and ground state.", "The magnetic order is undecided, since the lowest states are too close to rank with confidence. DFT often gives a metal weak moments that the real one lacks, so this one's may not be real."]}, "run_times": {"this_property": ["Our DFT code, r²SCAN single point with Bader charges, 2 runs (12 atoms, 480 k-points, spin-polarised): 1.9 to 3.2 min each on 16 vCPUs."]}}